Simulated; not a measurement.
{"formula": "Y2FeAl3", "space_group": "P6_3/mmc", "property": "altermagnetism and spin splitting", "method": {"name": "r²SCAN", "program": "dft", "known_error": "Its classing of a given order agreed with a second analysis for all 137 antiferromagnets in our tests, so it is as sure as the calculated order and structure."}, "notes": ["The remaining notes are on the crystal's structure and ground state.", "r²SCAN puts the magnetic metals Cr, Fe and Co too low in energy beside many of their compounds, so one that has been made can seem unstable, most of all where that element is among its competing phases.", "r²SCAN can give a metal moments that are too large, or that the real one lacks, and can choose the wrong order."], "caution": "The crystal's structure or ground state is in some doubt; see the notes after the results.", "values": {"is_altermagnet": false, "largest_spin_moment_within_a_sphere_μB": 2.77, "best_other_order_less_best_altermagnet_meV_per_magnetic_atom": -50}, "structure": {"cell": {"a": 5.551, "c": 8.736}, "sites": [["Y", "4f", "1/3", "2/3", 0.0598], ["Fe", "2a", 0, 0, 0], ["Al", "6h", 0.8358, 0.6716, 0.25]], "relaxed_in": "r²SCAN", "starting_structure": "a calculated one from the Alexandria database"}, "ground_state": {"method": "r²SCAN", "program": "dft", "energy_above_hull_meV_per_atom": 12, "magnetic_order": "antiferromagnetic"}, "notes_on_the_results": {"notes": ["In the calculated order, spins are opposed in all of the Fe–Fe pairs at 4.37 Å and in 2/3 at 5.55 Å. The real crystal's pattern can be another.", "It isn't an altermagnet, since a translation takes one spin's atoms to the other's, which makes the two spins' bands the same at every k-point. Of the orders that were searched, the best altermagnet lies 50 meV per Fe higher. That compares the best order of each sort on the structure and k-points of the search's rougher runs, and so leaves out what each gains by relaxing.", "The remaining notes are on the crystal's structure and ground state.", "A non-collinear magnetic order, of which none was calculated, is likely to be lower."]}}